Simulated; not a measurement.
{"step": "cyclo[CCH(O)CH2CH2CCHCHCH2]* + O* → cyclo[CCH(O)CH2CH2CCHCHCH]* + OH*", "face": "Rh(100)", "about": "Part of a network of reactions for the thermal atomic layer deposition of Rh on itself. The slab was cut from the crystal at rev-vdW-DF2's lattice (a = 3.811 Å), and is 7.6 Å thick, with its lowest 60% of atoms held. In rev-vdW-DF2 its surface energy is 14% above that of the lowest face that was tried, (111). In rev-vdW-DF2's tests of this slab with Cl, CO and an adatom, a finer k-mesh than the energies' moved an energy of adsorption by up to 0.01 eV (0.6%), a wider cell (where the site was the same) by 0.007 eV (0.4%), and more held layers by 0.02 eV (1.1%), where the percentages are of those energies' mean size.", "method": "Plane-wave PAW DFT in our DFT code. rev-vdW-DF2 made the structures and vibrations, from starts that learned potentials proposed, and r²SCAN+rVV10, optB88-vdW and RPBE are single points on those structures. optB88-vdW is close kin to rev-vdW-DF2, so their agreement shows little, and RPBE has no dispersion, so it binds large fragments too weakly. A star marks what is adsorbed. Each fragment is alone in its cell on a clean face, where a film that grows is crowded and rough. Energies are electronic, with no zero-point energy unless they say so. The slab is Rh125, with its lowest 75 atoms held, in a cell of 1.82 nm² by 25 Å, with a dipole correction. Its k-mesh is 2×2 shifted for structures and 3×3 shifted for energies, which are extrapolated from a Gaussian smearing of 0.2 eV. Each energy had a search for lower electronic states. rev-vdW-DF2's also tested for a magnet, and the other methods have spin only where it found one. Wavenumbers are with the slab held still, so by the reduced mass the stretch of a bond to one of its atoms is too low, by up to about half where that atom is much the lighter. Reactants and products are each at their lowest found, and apart, from runs that aren't among those timed here. Atoms count as bonded within 1.22 times the sum of their covalent radii plus 0.1 Å, and hollows of different stacking aren't told apart.", "search": "The learned potential PET-MAD began 18 scans and 40 guesses with the bonds half made, and refined the lowest, which it also tried at 24 other places. Another learned potential climbed from 32 copies of the lowest tops. DFT tried 2 of the lowest paths, and a lower one may exist. Moves between sites and conformers are taken to be faster than the step. One calculator jumped between all these structures, which is the likely cause of any warning on its trajectory's energy.", "known_errors": ["Against 15 barriers of small molecules on Ru, Rh, Ir and NiAl, derived from measurements (three are those of functionals that match molecular beams, one of them RPBE), the mean absolute error was 0.41 eV (46% of the mean size) in rev-vdW-DF2, 0.50 (55%) in r²SCAN+rVV10, 0.35 (39%) in optB88-vdW and 0.16 (18%) in RPBE. On average rev-vdW-DF2 put the 7 from the gas 0.56 eV (77%) too low, the 5 splittings on the surface 0.29 eV (31%) too low and the 3 recombinations 0.28 eV (22%) too high. In rev-vdW-DF2, 29 differences between them of over 0.2 eV (0.87 on average) were 58% off, and 86% had the right sign. So rev-vdW-DF2 missed our pass mark (0.2 eV and 25%, with differences under 50% off and 85% right in sign). RPBE met it. Trends between faces are barely tested. No measured case had a halogen, a precursor or a large ligand, or was on Mo or a silicide.", "A random 162 steps were searched again on PET-MAD alone, about three times as hard and from another seed. In rev-vdW-DF2 its top was over 0.1 eV lower (about 14% of a typical barrier) in 24, and that much higher in 11. Only 10 of the lower ones were converged saddles that lead to the products, and those were at most 0.5 eV lower.", "As a test of the program alone, VASP made r²SCAN+rVV10 single points on the same structures for 1099 steps of smaller fragments without spin. Its barriers differed from our DFT code's by a mean 0.004 eV (0.6% of their mean size), and by at most 0.03."], "outcome": "The top is a saddle that was converged on DFT's forces, with a negative curvature along its mode. DFT relaxations from its two sides gave the structures before and after it. Those could stop at 0.05 eV/Å, so either may be a shelf and no true minimum.", "top_above_the_reactants_eV": {"rev-vdW-DF2": 1.09, "r²SCAN+rVV10": 1.18, "optB88-vdW": 1.12, "RPBE": 1.11, "range": "0.09 eV, 8% of their mean size (0.09 eV without RPBE)"}, "reaction_energy_eV": {"rev-vdW-DF2": -0.34, "r²SCAN+rVV10": -0.33, "optB88-vdW": -0.32, "RPBE": -0.41, "range": "0.09 eV, 26% of their mean size (0.02 eV without RPBE)", "signs": "agree"}, "rates": {"about": "By transition-state theory, at kT/h over the highest in free energy of the top and the two sides, with no tunnelling, diffusion or count of equivalent paths. Where two fragments meet, a constant is per site, and is to be multiplied by both coverages. The adsorbate's atoms vibrate harmonically on a rigid slab, with imaginary modes and those under 50 cm⁻¹ raised to that, which understates the entropy of what is loosely bound.", "°C": [200, 300, 400], "forward": {"rev-vdW-DF2_zero_point_change_to_the_top_eV": -0.13, "rev-vdW-DF2_prefactor_over_the_top_at_300_°C_per_s": "5.1e+12", "log10_rate_constant_per_s": {"rev-vdW-DF2": [2.4, 4.3, 5.6], "r²SCAN+rVV10": [1.5, 3.5, 4.9], "optB88-vdW": [2.0, 3.9, 5.3], "RPBE": [2.2, 4.1, 5.4], "range": [0.9, 0.8, 0.7], "range_without_RPBE": [0.9, 0.8, 0.7]}}, "backward": {"rev-vdW-DF2_zero_point_change_to_the_top_eV": -0.14, "rev-vdW-DF2_prefactor_over_the_top_at_300_°C_per_s": "4.1e+12", "log10_rate_constant_per_s": {"rev-vdW-DF2": [-1.1, 1.3, 3.0], "r²SCAN+rVV10": [-2.0, 0.6, 2.4], "optB88-vdW": [-1.3, 1.1, 2.9], "RPBE": [-2.0, 0.5, 2.3], "range": [0.9, 0.8, 0.7], "range_without_RPBE": [0.9, 0.7, 0.6]}}}, "in_rev-vdW-DF2": {"apart": {"cyclo[CCH(O)CH2CH2CCHCHCH2]*": "O to 2 Rh; C to 2 Rh (×2); C to 1 Rh (×2)", "O*": "O to 4 Rh", "OH*": "O to 2 Rh", "cyclo[CCH(O)CH2CH2CCHCHCH]*": "O to 2 Rh; C to 2 Rh (×2); C to 1 Rh (×3)"}, "along_the_path": {"before": {"eV_against_the_top_on_the_structures_mesh": -1.1, "parting_C5–H6_Å": 1.11, "forming_H6–O19_Å": 2.32, "bonded": "O to 2 Rh; C to 2 Rh (×2); C to 1 Rh (×2); O to 4 Rh"}, "top": {"eV_against_the_top_on_the_structures_mesh": 0.0, "parting_C5–H6_Å": 1.45, "forming_H6–O19_Å": 1.19, "bonded": "O to 2 Rh (×2); C to 2 Rh (×2); C to 1 Rh (×2)"}, "after": {"eV_against_the_top_on_the_structures_mesh": -1.55, "parting_C5–H6_Å": 4.55, "forming_H6–O19_Å": 0.98, "bonded": "O to 2 Rh (×2); C to 2 Rh (×2); C to 1 Rh (×3)"}}, "at_the_top": {"bonds_to_the_slab_Å": {"O1–Rh(s)": [2.06, 2.12], "C4–Rh(s)": [2.07, 2.09], "C8–Rh(s)": [2.17], "C10–Rh(s)": [2.22], "C12–Rh(s)": [2.04, 2.04], "O19–Rh(s)": [2.04, 2.14]}, "own_bonds_Å": {"O1–C2": 1.43, "C2–C4": 1.51, "C4–C5": 1.46, "C5–C8": 1.48, "C8–C10": 1.46, "C10–C12": 1.49, "C12–C13": 1.52, "C2–C16": 1.55, "C13–C16": 1.56, "H6–O19": 1.19}, "bader_charge_e": -1.36, "bader_charges_e": {"O1": -0.94, "C2": 0.49, "C4": -0.19, "C5": -0.13, "C8": -0.06, "C10": -0.12, "C12": -0.18, "C13": 0.03, "C16": 0.04, "O19": -0.89}, "work_function_eV": {"clean": 5.37, "with_it": 4.74}, "d_band_centre_of_the_bonded_atoms_when_clean_eV": -1.69, "largest_move_of_a_slab_atom_Å": 0.17, "wavenumbers_cm-1": "1410i 127 142 168 199 230 261 274 307 326 359 368 399 429 455 471 496 505 550 618 678 703 742 771 790 849 880 902 912 927 991 997 1034 1053 1084 1108 1134 1168 1194 1229 1240 1272 1279 1297 1305 1313 1366 1387 1413 2817 2853 2870 2912 2916 2952 2993 3031", "structure_Å": "O1 0.00 0.00 1.62; C2 0.05 -1.17 2.45; H3 -0.80 -1.08 3.15; C4 -0.06 -2.46 1.68; C5 -0.11 -3.66 2.50; H6 -1.45 -4.05 2.10; H7 -0.32 -3.52 3.58; C8 0.92 -4.69 2.25; H9 0.84 -5.62 2.83; C10 2.26 -4.27 1.90; H11 3.09 -4.90 2.28; C12 2.56 -2.84 1.59; C13 2.65 -1.76 2.66; H14 3.31 -2.11 3.47; H15 3.17 -0.90 2.20; C16 1.34 -1.23 3.31; H17 1.09 -1.87 4.17; H18 1.54 -0.22 3.71; O19 -2.35 -4.04 1.32; Rh(s) 1.31 0.18 0.04; Rh(s) -1.45 0.15 0.09; Rh(s) 1.24 -2.50 0.07; Rh(s) -1.43 -2.53 0.11; Rh(s) 1.23 -5.21 0.17; Rh(s) 3.91 -2.57 0.08; Rh(s) -1.45 -5.29 -0.03"}}, "notes": ["Whatever has over nine atoms other than H is in a wider cell than the rest. Each energy is taken against its own cell's clean slab."], "run_times": ["a search for a fragment's poses with the learned potential PET-MAD (143 atoms): 1,417 s on 16 vCPUs (Intel Xeon).", "a search for a step's saddles with the learned potential PET-MAD (144 atoms): 2,230 s on 16 vCPUs (AMD EPYC).", "rev-vdW-DF2 search for a saddle and its ends in our DFT code, with the learned potential PET-MAD choosing the steps (144 atoms): 2,659 s on 16 vCPUs (Intel Xeon).", "rev-vdW-DF2 relaxation of a slab in our DFT code (125 atoms): 209 s on 16 vCPUs (Intel Xeon).", "a run of our DFT code that needed more memory, 2 runs (125 to 144 atoms): 356 to 912 s each on 16 vCPUs (Intel Xeon).", "rev-vdW-DF2 single point on a slab in our DFT code, with a search for lower electronic states, 2 runs (125 to 144 atoms): 610 to 1,073 s each on 32 vCPUs (AMD EPYC, Intel Xeon).", "r²SCAN+rVV10 single point on a slab in our DFT code, with a search for lower electronic states, 2 runs (125 to 144 atoms): 561 to 706 s each on 16 vCPUs (AMD EPYC, Intel Xeon).", "optB88-vdW single point on a slab in our DFT code, with a search for lower electronic states, 2 runs (125 to 144 atoms): 151 to 256 s each on 16 vCPUs (AMD EPYC).", "RPBE single point on a slab in our DFT code, with a search for lower electronic states, 2 runs (125 to 144 atoms): 132 to 285 s each on 16 vCPUs (AMD EPYC, Intel Xeon).", "rev-vdW-DF2 single point on a slab in our DFT code, with a search for lower electronic states (125 atoms): 210 s on 16 vCPUs (Intel Xeon).", "searches for saddles and their ends with a learned potential, and not DFT (144 atoms): 24 s on one shared H100.", "rev-vdW-DF2 force constants of an adsorbate by finite differences in our DFT code, 4 runs (144 atoms): 1,505 to 3,762 s each on 16 vCPUs (Intel Xeon)."]}